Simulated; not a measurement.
{"material": "amorphous Si₄O₅N₂", "defect": "interstitial Na", "method": "These results are calculated by density functional theory, in the hybrid HSE06 unless a key names another functional. The film is modelled by 6 periodic cells, with no surface, which were chosen from 32 for a low energy, a wide gap and few dangling bonds. First learned NEP potentials quenched them from the melt at about 4 K/ps and a chosen density, with springs against gas molecules, and the learned PET-MAD-S 1.6 annealed those. r²SCAN then aged each by keeping whichever of over 100 local disturbances lowered it, and r²SCAN+rVV10 relaxed it to zero stress. Plain r²SCAN then relaxed its atoms once more. Each site is a random hollow of a cell. The film only relaxes about the defect, and isn't melted or annealed with it, so an impurity that was there during growth may be bonded otherwise. The search can move the defect by a bond or more, and to another place at each charge. Our plane-wave PAW DFT code relaxed each charge at fixed volume and spin, first in r²SCAN (500 eV) from distorted starts and from the neighbouring charges' structures, and then in HSE06 (450 eV) from the best of those, at the k-point (¼, ¼, ¼), with Γ too for the band edges. Spin–orbit coupling and zero-point motion are left out. Charged cells have Kumagai and Oba's correction, and vertical levels that of Gake et al., both in our own code, with the film's dielectric constants from perturbation theory in r²SCAN, at Γ in one to three of its cells.", "known_error": "In our tests, mostly on vacancies, H and main-group guests in oxides and nitrides, a site's thermodynamic level in HSE06 moved by 0.05 eV in VASP at the same structures (root mean square), by 0.2 in a cell four times as large, and by 0.2 with 60% more starts, which moved a mean of six sites by 0.1. Most hardly moved, and a few by 1 eV or more. Those starts moved HSE06's vertical levels by 0.4 eV, and formation energies in both HSE06 and r²SCAN by 0.2, apart from two sites in Si₃N₄. Where we compared them, HSE06's gaps of such cells lay from about 1.5 eV under measured ones (SiO₂ and AlN) to about 1 over (Nb₂O₅), so whether a level near an edge is in a real film's gap isn't settled.", "check_against_measurements": "We found no measured level of an identified defect in an amorphous nitride. In HSE06, eleven vertical levels in amorphous oxides were 0.9 eV from measured absorption, photoemission and detrapping energies (root mean square), which misses our bar of 0.6, though an absorption also has the attraction that these leave out. The error in a change was 1.2 eV, against 2.1 for predicting none. HSE06's thermodynamic levels in two silicate glasses failed against redox potentials in melts: under 80% of pairs were in order, and changes were worse than predicting none. A melt compensates each charge and these cells don't, and the errors follow the defect's charge, by about 1 eV for each unit.", "warnings": ["Some of these results are doubtful; see the notes after them."], "definitions": "A level is the Fermi level at which two relaxed charges are equal in energy, whatever barrier lies between them. A vertical level keeps the atoms of its first charge, and has no attraction between electron and hole. Each method's edges are its own highest filled and lowest empty levels of the same cell with nothing added. They can be tail states, and they and the film's own traps can lie on the miscoordinated atoms that a fast quench leaves. U is the level at which a charge gains an electron less that at which it loses one. It is given only at sites where every carrier is on or beside the defect, and the spin on the Na changes in both steps with no bond between anions made or broken, so its mean needn't be the difference of the mean levels. A carrier counts as spread if under about half of it lies in a sphere of 15 atoms' volume. So small a cell can't hold a shallow, hydrogen-like state. A state with no unpaired electron is spin-restricted. Each method has its own state of each charge, which is the lowest that it found, except that one with a spread carrier has to be 0.7 eV lower to count, and one with a carrier trapped elsewhere 0.5 eV. Charges that weren't tried can be lower, as the film itself can trap further carriers. A bond is any contact within 0.45 Å of the covalent radii's sum that no third atom bridges at over 80°. Formation energies have the Fermi level at the method's own valence edge, and exchange atoms with bcc Na. They leave out what the glass itself gained, where undoing the defect shows a gain. If the Na held all the change, its formal valence would be the charge. An atom's spin or share is that in its Voronoi cell.", "charges_tried": ["+1", "0"], "site": "4 of 6", "place_angstrom": [3.13, 2.42, 10.89], "the_host_cells_atoms_by_number_of_bonds_in_r2scan": {"N": {"3": 20}, "O": {"2": 50}, "Si": {"4": 40}}, "structure_before_relaxing_made_from_the_r2scan_host": {"lattice_angstrom": [[11.634, 0.081, 0.13], [0.072, 10.887, 0.218], [0.131, 0.229, 11.407]], "positions_angstrom": {"N1": [5.5, 7.4, 11.11], "N2": [5.78, 10.94, 4.86], "N3": [0.69, 7.97, 0.64], "N4": [2.12, 9.98, 9.23], "N5": [9.8, 7.62, 12.07], "N6": [10.91, 5.09, 2.33], "N7": [3.94, 0.5, 9.6], "N8": [4.57, 8.75, 9.26], "N9": [9.28, 4.69, 0.34], "N10": [4.95, 4.87, 10.03], "N11": [6.13, 4.45, 7.3], "N12": [11.59, 7.49, 3.46], "N13": [0.51, 0.34, 4.69], "N14": [11.84, 6.14, 11.01], "N15": [1.89, 5.86, 1.93], "N16": [-0.2, 3.01, 0.3], "N17": [7.74, 4.02, 9.64], "N18": [2.92, 6.78, 10.64], "N19": [6.68, 0.52, 10.71], "N20": [10.61, 3.16, 5.19], "O21": [3.92, 6.02, 3.93], "O22": [7.98, 4.08, 4.97], "O23": [8.92, 4.46, 7.3], "O24": [6.73, 4.95, 0.52], "O25": [9.63, 2.28, 8.35], "O26": [8.79, 9.92, 0.2], "O27": [10.57, 6.12, 5.68], "O28": [1.85, 9.17, 4.85], "O29": [2.54, 2.8, 7.56], "O30": [9.46, 2.97, 2.76], "O31": [3.2, 11.35, 3.69], "O32": [6.92, 0.56, 2.13], "O33": [2.06, 4.56, 9.42], "O34": [8.93, 7.74, 4.4], "O35": [6.54, 7.03, 8.44], "O36": [5.43, 2.13, 3.46], "O37": [8.08, 1.61, 4.38], "O38": [3.67, 5.8, 7.96], "O39": [4.35, 5.2, 1.32], "O40": [0.36, 2.37, 2.86], "O41": [11.3, 8.68, 9.73], "O42": [5.16, 6.63, 6.15], "O43": [5.59, 2.44, 9.02], "O44": [0.9, 9.08, 7.18], "O45": [1.57, 0.88, 11.17], "O46": [10.46, 4.46, 9.43], "O47": [3.73, 4.32, 5.83], "O48": [0.88, 5.04, 4.41], "O49": [5.04, 1.81, 0.3], "O50": [1.63, 2.74, 5.1], "O51": [3.3, 9.46, 11.58], "O52": [7.85, 8.63, 2.26], "O53": [4.09, 7.69, 2.33], "O54": [0.49, 4.34, 7.08], "O55": [3.92, 1.74, 5.64], "O56": [10.64, 1.11, 10.55], "O57": [4.25, 10.2, 7.05], "O58": [8.82, 10.91, 9.17], "O59": [4.41, 8.71, 4.84], "O60": [7.68, 6.39, 6.2], "O61": [1.29, 9.88, 2.48], "O62": [11.31, 11.01, 8.44], "O63": [7.36, 8.97, 9.81], "O64": [6.49, 8.84, 6.5], "O65": [10.79, 8.93, 5.56], "O66": [0.68, 2.49, 9.22], "O67": [7.64, 2.49, 0.63], "O68": [10.43, 9.51, 2.14], "O69": [8.31, 6.04, 2.57], "O70": [6.32, 7.25, 3.83], "Si71": [7.95, 4.17, 11.35], "Si72": [6.58, 1.28, 0.72], "Si73": [6.5, 7.27, 6.83], "Si74": [11.42, 4.7, 5.72], "Si75": [4.72, 7.48, 3.86], "Si76": [5.26, 1.36, 10.18], "Si77": [3.51, 6.12, 2.35], "Si78": [9.15, 8.89, 1.35], "Si79": [1.83, 10.48, 3.87], "Si80": [2.94, 2.93, 6.01], "Si81": [4.4, 1.12, 4.25], "Si82": [6.09, 8.05, 9.62], "Si83": [3.78, 10.1, 8.61], "Si84": [0.57, 9.61, 8.66], "Si85": [5.26, 9.67, 5.84], "Si86": [7.92, 10.36, 10.37], "Si87": [3.96, 8.17, 10.79], "Si88": [9.54, 5.86, 1.53], "Si89": [7.63, 4.78, 6.4], "Si90": [11.87, 8.76, 2.27], "Si91": [5.44, 5.73, 11.47], "Si92": [0.53, 9.64, 5.71], "Si93": [7.81, 7.39, 3.3], "Si94": [6.11, 3.98, 9.0], "Si95": [10.92, 4.71, 10.96], "Si96": [0.54, 5.82, 3.02], "Si97": [-0.7, 3.27, 1.98], "Si98": [10.08, 0.9, 9.03], "Si99": [10.47, 7.53, 4.8], "Si100": [3.39, 5.48, 9.53], "Si101": [2.67, 10.72, 10.69], "Si102": [0.36, 1.9, 10.71], "Si103": [11.21, 7.77, 11.09], "Si104": [0.3, 2.05, 4.48], "Si105": [6.72, 1.08, 3.67], "Si106": [1.36, 3.61, 8.29], "Si107": [9.04, 2.97, 4.35], "Si108": [9.17, 3.78, 8.72], "Si109": [1.47, 6.44, 0.34], "Si110": [4.63, 5.24, 6.79], "Na111": [3.13, 2.42, 10.89]}}, "gap_in_hse06_ev": 5.61, "gap_in_r2scan_ev": 4.63, "levels": [{"charges": "+1/0", "above_valence_edge_in_hse06_ev": 4.99, "below_conduction_edge_in_hse06_ev": 0.61, "above_valence_edge_in_r2scan_ev": 4.21, "notes_on_hse06": ["Here a carrier lies mainly on the film's atoms beyond the defect's first neighbours at charge 0, in a trap that the film has anyway or that the defect made."]}], "states_in_hse06": [{"charge": "+1", "unpaired_electrons": 0, "lowest_of_the_charges_tried_at_fermi_levels": "below 4.99 eV", "formation_energy_in_r2scan_ev": -3.76, "correction_included_in_hse06_ev": 0.47, "bonds_of_the_added_Na": "O at 2.23, O at 2.36, O at 2.42 Å", "unpaired_electrons_tried_in_either_method": [0], "starts": {"HSE06": 1, "r²SCAN": 8}, "largest_force_ev_per_angstrom": 0.018, "relaxed_positions_of_atoms_that_moved_over_0.15_angstrom": {"Na111": [3.93, 3.15, 13.17]}}, {"charge": "0", "unpaired_electrons": 1, "carriers": "some trapped elsewhere in the film", "lowest_of_the_charges_tried_at_fermi_levels": "above 4.99 eV", "formation_energy_in_r2scan_ev": 0.45, "bonds_of_the_added_Na": "O at 2.35, O at 2.51, O at 2.64 Å", "atoms_with_most_spin": [{"atom": "Si101", "spin": 0.45, "from_the_added_atom_angstrom": 3.0, "bonds": "O at 1.72, O at 1.75, N at 1.80, N at 1.83 Å"}, {"atom": "Na111", "spin": 0.12}, {"atom": "O45", "spin": 0.1, "from_the_added_atom_angstrom": 2.6, "bonds": "Si at 1.61, Si at 1.75, Na at 2.64 Å"}], "other_minima": [{"uncorrected_energy_over_this_in_hse06_ev": 0.31, "unpaired_electrons": 1, "carriers": "some spread over the cell"}], "unpaired_electrons_tried_in_either_method": [1], "starts": {"HSE06": 2, "r²SCAN": 19}, "largest_force_ev_per_angstrom": 0.011, "relaxed_positions_of_atoms_that_moved_over_0.15_angstrom": {"O45": [1.37, 0.9, 11.13], "O56": [10.41, 1.3, 10.54], "Si101": [2.81, 10.8, 10.87], "Na111": [3.12, 2.06, 12.73]}}], "notes_on_the_results": {"warnings": ["HSE06 often shares a hole between two O in silica, as at five of our six sites of Al there, where spin resonance finds it on one."]}}